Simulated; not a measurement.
{"formula": "Ca2Ir3AuGe4", "space_group": "P-4m2", "property": "Mössbauer parameters", "of": {"nucleus": "197Au"}, "method": {"name": "r²SCAN", "program": "dft", "known_error": "Those of linear gold(I) were 11 to 38% too small, and those of square-planar gold(III) up to 1.9 mm/s off, most of all where the measured one is near zero."}, "notes": ["Spin–orbit coupling is left out, which can move the gradients at and beside Ir and Au. In our tests it moved some heavy elements' by next to nothing, and Bi's in Bi₂Se₃ by over half."], "structure": {"cell": {"a": 4.241, "c": 10.288}, "sites": [["Ca", "2g", 0, 0.5, 0.2574], ["Ir", "1a", 0, 0, 0], ["Ir", "2g", 0, 0.5, 0.6254], ["Au", "1b", 0.5, 0.5, 0], ["Ge", "1c", 0.5, 0.5, 0.5], ["Ge", "1d", 0, 0, 0.5], ["Ge", "2g", 0, 0.5, 0.8604]], "relaxed_in": "r²SCAN", "starting_structure": "a calculated one from the Alexandria database"}, "values": {"sites": {"Au": {"isomer_shift_mm_per_s": null, "quadrupole_splitting_mm_per_s": 1.6, "Vzz_1e21_V_per_m2": 15.1, "asymmetry": 0, "Vzz_axis": "along c"}}}, "ground_state": {"method": "r²SCAN", "program": "dft", "energy_above_hull_meV_per_atom": 109, "magnetic_order": "none"}, "notes_on_the_results": {"notes": ["The parameters are for atoms at rest. Velocities are for the γ ray of 77.3 keV. The splitting has the sign of eQVzz, for the ground level's tabulated quadrupole moment Q of +547 mb (Stone, IAEA, INDC(NDS)-0833, 2021).", "At Au the isomer shift comes out as +1.91 mm/s.", "By Löwdin's projections in the DFT code, Au's d orbitals hold 9.56 electrons, and dxy + dx²−y² − (dxz + dyz)/2 − dz² is −0.01, with z along the axis of Vzz. These counts move charge from anions to cations, so they compare only between sites with like neighbours, and to about 0.03 electron. A positive imbalance makes Vzz more positive, but uneven p orbitals, which aren't counted, often outweigh it.", "The isomer shift is against a source in Pt, from the density at the nucleus by a straight line that is fitted to the measured shifts of 12 sites. It misses those by nearly a fifth of their range, so the shift isn't given as a value."]}, "run_times": {"this_property": ["r²SCAN single point with electric field gradients (10 atoms, 2,250 k-points): 2.2 min on 4 vCPUs (Intel Xeon).", "r²SCAN single point with electric field gradients on a coarser k-mesh as a check (10 atoms, 968 k-points): 98 s on 4 vCPUs (Intel Xeon).", "r²SCAN single point (10 atoms, 486 k-points): 65 s on 4 vCPUs (Intel Xeon).", "Together these used 20 vCPU-minutes."]}}